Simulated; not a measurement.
{"formula": "AgAlTe0.5S1.5", "space_group": "I-42d", "property": "random alloy", "of": {"alloy": "AgAl(Te1-xSx)2", "x": 0.75}, "method": {"name": "r²SCAN+rVV10 on a special quasirandom cell of 96 atoms, at 0 K and without the entropy of mixing; the gap is HSE06's without spin–orbit coupling, self-consistent on one k-point, plus what a dense mesh adds in the end members, and with degenerate band edges averaged", "program": "The DFT code, and icet 4.0 for the arrangement", "known_error": "In our tests on 14 alloys of tetrahedral semiconductors, the gap (with spin–orbit coupling, where that was calculated) was on average 0.2 eV narrower than the measured one (mostly at low temperature)."}, "notes": ["The distances are means over each shared site's 4 nearest atoms.", "The formation energy is relative to fcc Ag, fcc Al, orthorhombic S₈ and trigonal Te.", "Coordinates of k are in the reciprocal axes of the conventional cell."], "caution": "Some of these results are doubtful; see the notes after them.", "values": {"band_gap_eV": 2.31, "band_gap_with_spin_orbit_eV": 2.3, "gap_type": null, "bowing_at_this_x_eV": null, "end_members_gaps_in_this_structure_eV": {"AgAlTe2": 2.12, "AgAlS2": 3.19}, "mixing_energy_meV_per_atom": 29.4, "interaction_parameter_eV_per_shared_site": 0.314, "formation_energy_eV_per_atom": -0.744, "density_g_per_cm3": 4.46, "volume_Å3_per_atom": 22.96, "volume_above_vegards_law_percent": -0.5, "mean_nearest_neighbour_distances_Å": {"Ag–Te": 2.77, "Ag–S": 2.57, "Al–Te": 2.58, "Al–S": 2.27}}, "structure": {"cell": {"a": 5.871, "c": 10.662}, "sites": [["Ag", "4a", 0, 0, 0], ["Al", "4b", 0, 0, 0.5], [{"Te": 0.25, "S": 0.75}, "8d", 0.2878, 0.25, 0.125]], "relaxed_in": "r²SCAN+rVV10", "starting_structure": "one between the relaxed AgAlTe2 and AgAlS2, both begun in the structure of AgAlTe2, which is a measured one from the Crystallography Open Database"}, "ground_state": {"method": "r²SCAN+rVV10", "program": "dft", "energy_above_hull_meV_per_atom": 74}, "notes_on_the_results": {"notes": ["The valence top has only 14% of its weight near k = (0.57, 0, 0), unlike an end member's, so the gap counts as neither direct nor indirect. It may be narrower in a larger cell.", "The bowing has no value, since a band edge is unlike the end members'. Taken as they stand, the gaps would give 3.78 eV.", "That figure is of the gap from near k = (0.57, 0, 0) to Γ, which is 2.49 eV in AgAlTe2 and 3.20 in AgAlS2.", "Among measured and predicted phases the hull is of Al2S3 (I4_1/amd) and Ag2Te (P2_1/c), and lies 45 meV per atom below the end members in this structure, from which the mixing energy is taken.", "The structure is the supercell's average, in AgAlTe2's symmetry, and the atoms lie up to 0.58 Å from its sites. A learned potential took the relaxation's first steps, and DFT finished it."]}, "run_times": {"this_property": ["r²SCAN+rVV10 single point, 3 runs (8 atoms): from 4 s (3×3×3 k-mesh) to 10 s (36 k-points, spin-polarised) on 4 vCPUs (AMD EPYC), summing to 22 s.", "r²SCAN+rVV10 relaxation (8 atoms, 36 k-points, 5 steps): 13 s on 4 vCPUs (Intel Xeon).", "r²SCAN+rVV10 single point with band energies, 2 runs (8 atoms, 36 k-points): 5 s (bands at 3 k-points) and 12 s (bands at 49 k-points) on 4 vCPUs (AMD EPYC).", "r²SCAN+rVV10+SOC single point with band energies (8 atoms, 3×3×3 k-mesh, bands at 8 k-points): 13 s on 4 vCPUs (AMD EPYC).", "r²SCAN+rVV10+SOC single point with band energies (8 atoms, 3×3×3 k-mesh, with a search for the band edges over many further k-points): 25 s on 16 vCPUs (Intel Xeon).", "The learned potential PET-MAD, first guess at the structure, which DFT may not use (8 atoms): 15 s on 4 vCPUs (AMD EPYC).", "r²SCAN+rVV10 single point, 4 runs (8 atoms): from 8 s (245 k-points) to 29 s (96 k-points) on 4 vCPUs (Intel Xeon), summing to 73 s.", "r²SCAN+rVV10 relaxation (8 atoms, 75 k-points, 5 steps): 20 s on 4 vCPUs (Intel Xeon).", "r²SCAN+rVV10 relaxation (96 atoms, 2×2×2 k-mesh, 6 steps): 2.6 min on 16 vCPUs (Intel Xeon).", "r²SCAN+rVV10 single point with band energies, 4 runs (8 atoms): from 6 s (75 k-points, bands at 25 k-points) to 17 s (12 k-points, bands at 5 k-points) on 4 vCPUs (Intel Xeon), summing to 42 s.", "r²SCAN+rVV10 single point with band energies (96 atoms, 1 k-point, bands at 13 k-points): 1.9 min on 16 vCPUs (Intel Xeon).", "The learned potential PET-MAD, relaxations of the shaken end members, with the choice of their supercell (96 atoms): 33 s on 4 vCPUs (Intel Xeon).", "HSE06 single point with band energies, 4 runs (8 atoms, bands at 5 k-points): from 23 s (12 k-points) to 50 s (75 k-points) on 16 vCPUs (Intel Xeon), summing to 2.2 min.", "icet and the learned potential PET-MAD, search for a special quasirandom structure, and its relaxation to start DFT from (96 atoms): 59 s on 4 vCPUs (Intel Xeon).", "r²SCAN+rVV10+SOC single point with band energies, 2 runs (8 atoms, 12 k-points, bands at 5 k-points): 28 to 56 s each on 4 vCPUs (Intel Xeon).", "HSE06 single point with unfolded bands (96 atoms, 1 k-point, bands at 3 k-points): 35 min on 16 vCPUs (Intel Xeon).", "Together these used 12 vCPU-hours.", "Of these, the runs added for a random alloy's supercell (methods run: r²SCAN+rVV10, a learned potential, HSE06, r²SCAN+rVV10+SOC) used 12 vCPU-hours.", "A calculation may also rest on runs that weren't added for it.", "Its runs, timed or not, include those on its pure end members."]}}